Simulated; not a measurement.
{"formula": "MoCoAs", "space_group": "Pnma", "property": "orbital make-up of the electronic states", "method": {"name": "r²SCAN, with Löwdin's projections of the states", "program": "our DFT code", "known_error": "In our tests on 61 crystals, our DFT code and VASP agreed within 0.05 eV on a centre and 1 point on a share nine times in ten, but another choice of orbitals often changes a share by 10 to 60% of itself, and typically moves a centre by 0.1 eV, or by 0.3 for an early metal's d and 0.7 for a metal's p."}, "notes": ["Our DFT code projects the states on free atoms' orbitals, made orthogonal by Löwdin's method, and our own script averages over energy, so counts and shares are approximate.", "A shell's centre is the mean energy of the middle 80% of its filled states, over all its element's atoms, and its marks are the means around their 10% and 90% points. Its count includes its share of the bonds, so a formally empty shell has one too.", "Energies are from the Fermi level, and states are counted down to −12 eV, or −17 for Mo 4d, As 4s and As 4p. A shell may have gaps between its marks, so its centre is a mean and needn't be a level. Weight in a distant band can pull a mark far out, and the centre too.", "Densities of states are of both spins, and are converged to about 5%, except beside narrow peaks and in dips. Those at the Fermi level are averaged over about 0.1 eV, so beside a steep edge they take in its tail.", "The rest of the states lies in shells that aren't named, such as most elements' outer s, or in no orbital, as between the atoms. Most metals' empty p shells aren't projected on, so their neighbours' counts and shares take in part of that weight.", "The remaining notes are on the crystal's structure and ground state.", "r²SCAN puts the magnetic metals Cr, Fe and Co too low in energy beside many of their compounds, so one that has been made can seem unstable, most of all where that element is among its competing phases.", "r²SCAN can give a metal moments that are too large, or that the real one lacks, and can choose the wrong order."], "structure": {"cell": {"a": 6.032, "b": 3.821, "c": 6.912}, "sites": [["Mo", "4c", 0.0256, 0.25, 0.1683], ["Co", "4c", 0.147, 0.25, 0.5632], ["As", "4c", 0.2724, 0.25, 0.8779]], "relaxed_in": "r²SCAN", "starting_structure": "a calculated one, made by putting other elements into a structure from the Materials Project or the Crystallography Open Database and relaxing it with the learned potential PET-OMat"}, "values": {"filled_shells": {"Mo 4d": {"electrons_per_atom": 5.5, "centre_eV": -2.93, "lower_mark_eV": -6.9, "upper_mark_eV": -0.6}, "Co 3d": {"electrons_per_atom": 7.9, "centre_eV": -2.32, "lower_mark_eV": -4.6, "upper_mark_eV": -0.9}, "As 4s": {"electrons_per_atom": 1.5, "centre_eV": -13.19, "lower_mark_eV": -14.0, "upper_mark_eV": -10.0}, "As 4p": {"electrons_per_atom": 3.6, "centre_eV": -5.67, "lower_mark_eV": -7.5, "upper_mark_eV": -3.2}}, "states_at_the_fermi_level_per_eV_per_atom": 0.27, "mean_states_per_eV_per_atom_in_ranges_from_the_fermi_level": {"−1.5 to 0 eV": 0.86, "−0.3 to 0 eV": 0.29, "0 to 0.3 eV": 0.57, "0 to 1.5 eV": 0.83}, "shares_at_the_fermi_level_percent": {"Mo 4d": 61, "Co 3d": 30, "As 4p": 5, "As 4s": 1, "the rest": 4}, "states_at_the_fermi_level_per_eV_per_atom_of_its_element": {"Mo 4d": 0.49, "Co 3d": 0.24, "As 4s": 0.008, "As 4p": 0.041}}, "ground_state": {"method": "r²SCAN", "program": "our DFT code", "energy_above_hull_meV_per_atom": 94, "magnetic_order": "ferrimagnetic"}, "notes_on_the_results": {"notes": ["Within 1.5 eV of the Fermi level the density of states, per eV and atom and averaged over about 0.1 eV, is highest (1.33) at −1.40 eV. Within 1.5 eV of the Fermi level it is lowest (0.24) at −0.05 eV."]}, "run_times": {"this_property": ["Our DFT code, r²SCAN single point with density of states (12 atoms, 270 k-points, 1,870-point k-mesh for the density of states, spin-polarised): 68 s on 16 vCPUs (AMD EPYC)."]}}